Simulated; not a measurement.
{"formula": "Tl3YPu2Se6", "space_group": "C2/m", "property": "Bader charges", "method": {"name": "r²SCAN+rVV10, with Bader's analysis of the density", "program": "our DFT code", "known_error": "In our tests on over 100 crystals, our DFT code's and VASP's mean charges of an element differed by 0.01 e in the median, and by about 0.3 e at most, in perchlorates, where our DFT code's match a calculation with all the electrons."}, "notes": ["A Bader charge is not an oxidation state: in a salt it's usually smaller, and in an alloy it also counts how the atoms share the space.", "Our own script averages the atoms' charges, and gives any maximum of the density on a bond between two like atoms of a non-metal or metalloid to those atoms.", "The values leave out spin–orbit coupling.", "The remaining notes are on the crystal's structure and ground state.", "A partly filled 5f shell has several states in r²SCAN, and a calculation can end in one that is up to 0.1 eV per atom above the lowest, with another gap and another ranking of the magnetic orders.", "r²SCAN puts the filled 5f levels of plutonium too high and the empty ones too low, so the real gap may be much wider than r²SCAN's.", "With spin–orbit coupling a gap in r²SCAN+rVV10 is usually too narrow, so it needn't be nearer the real one than the gap without.", "r²SCAN+rVV10 can choose the wrong magnetic order, or give one to a crystal that really has none."], "caution": "The crystal's structure or ground state is in some doubt; see the notes after the results.", "structure": {"cell": {"a": 7.279, "b": 12.725, "c": 8.015, "beta": 107.89}, "sites": [["Tl", "2a", 0, 0, 0], ["Tl", "4g", 0, 0.3318, 0], ["Y", "2d", 0, 0.5, 0.5], ["Pu", "4h", 0, 0.1665, 0.5], ["Se", "4i", 0.2411, 0, 0.7088], ["Se", "8j", 0.2332, 0.3362, 0.7075]], "relaxed_in": "r²SCAN+rVV10", "starting_structure": "a calculated one from the Alexandria database"}, "values": {"mean_charges_e": {"Tl": 0.56, "Y": 1.95, "Pu": 1.72, "Se": -1.18}, "mean_basin_volumes_Å3": {"Tl": 31.0, "Y": 15.4, "Pu": 21.6, "Se": 33.6}}, "ground_state": {"method": "r²SCAN+rVV10", "program": "our DFT code", "energy_above_hull_meV_per_atom": 0, "magnetic_order": "antiferromagnetic", "kind_of_order_is_decided_in_this_method": false}, "notes_on_the_results": {"notes": ["The remaining notes are on the crystal's structure and ground state.", "The ground state's moments on plutonium are the spins alone, without the orbital moments that spin–orbit coupling brings. The real moments on plutonium, and their order, may be quite different, or they may vanish.", "The ground state's band edges weren't searched for again with spin–orbit coupling, so its gap with that may be too wide."]}, "run_times": {"this_property": ["Our DFT code, r²SCAN+rVV10 single point with Bader charges (24 atoms, 72 k-points, spin-polarised): 68 s on 16 vCPUs (AMD EPYC)."]}}